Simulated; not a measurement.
{"formula": "CaNbVO6", "space_group": "P-31c", "property": "Seebeck coefficient against doping and temperature", "of": {"carriers": "holes"}, "method": {"name": "Boltzmann equation at a constant relaxation time, on r²SCAN's bands with spin–orbit coupling", "program": "The DFT code and BoltzTraP2 26.3.1", "known_error": "In our only tests with gaps over 1 eV in r²SCAN, on three oxides and TiCoSb, whose gaps reach 2.2 eV, it fell short of all 14 measured coefficients, typically by a third. Our checks add no k-points between the lines that a note describes, so a value can occasionally be off by several times what they show, above all where many bands cross near an edge, as in a supercell."}, "notes": ["Each mass is that of one parabolic band with as many holes and the same conductivity or Seebeck coefficient.", "The values without an axis are for grains of all orientations side by side.", "While one sign of carrier conducts, the coefficient depends on how the relaxation time changes with energy, and not on its length. The second set of values has scattering in proportion to the density of states, which in doped crystals missed measurements by more, nearly always falling short, and sometimes had the wrong sign.", "Doping only moves the Fermi level in the static crystal's bands, which is crude at 10²¹ per cm³. Phonon drag and polarons are left out, and whether the crystal can be so doped or so heated isn't calculated.", "The remaining notes are on the crystal's structure and ground state.", "In our tests on thirteen oxides of pentavalent V, the gap in r²SCAN was from 13% narrower than the measured one to 30% wider, and more often wider."], "caution": "Some of these results are doubtful; see the notes after them.", "values": {"net_doping_per_cm3": [1e+18, 1e+19, 1e+20, 1e+21], "seebeck_coefficient_microvolt_per_K": {"300 K": [748, 549, 352, 159], "600 K": [817, 618, 420, 224], "900 K": [861, 663, 465, 268]}, "seebeck_coefficient_with_scattering_by_density_of_states_microvolt_per_K": {"300 K": [706, 508, 311, 121], "600 K": [777, 579, 381, 184], "900 K": [823, 625, 427, 230]}, "seebeck_coefficient_by_axis_microvolt_per_K": {"a": {"300 K": [745, 546, 349, 156], "600 K": [820, 621, 423, 228], "900 K": [873, 675, 476, 281]}, "c": {"300 K": [752, 554, 356, 165], "600 K": [812, 614, 416, 218], "900 K": [842, 644, 446, 247]}}, "conductivity_over_relaxation_time_1e18_per_ohm_m_s": {"300 K": [0.0092, 0.092, 0.91, 8.5], "600 K": [0.0064, 0.064, 0.63, 5.9], "900 K": [0.0047, 0.047, 0.46, 4.4]}, "conductivity_over_relaxation_time_by_axis_1e18_per_ohm_m_s": {"a": {"300 K": [0.0083, 0.083, 0.82, 7.5], "600 K": [0.0057, 0.057, 0.56, 5.2], "900 K": [0.0043, 0.043, 0.43, 4.1]}, "c": {"300 K": [0.011, 0.11, 1.1, 10], "600 K": [0.0077, 0.077, 0.77, 7.2], "900 K": [0.0054, 0.054, 0.53, 5.0]}}, "fermi_level_below_the_valence_band_top_eV": {"300 K": [-0.17, -0.11, -0.05, 0.03], "600 K": [-0.39, -0.27, -0.15, -0.02], "900 K": [-0.64, -0.46, -0.28, -0.09]}, "conductivity_mass_in_electron_masses": {"300 K": [3.1, 3.1, 3.1, 3.3], "600 K": [4.4, 4.4, 4.5, 4.8], "900 K": [6.1, 6.1, 6.1, 6.4]}, "seebeck_mass_in_electron_masses": {"300 K": [7.2, 7.2, 7.1, 6.7], "600 K": [6.1, 6.1, 6.1, 5.9], "900 K": [5.8, 5.8, 5.7, 5.7]}, "highest_power_factor_over_relaxation_time_1e10_W_per_m_K2_s": {"300 K": 22, "600 K": 29, "900 K": 32}, "doping_at_that_power_factor_per_cm3": {"300 K": 8e+20, "600 K": 1e+21, "900 K": 1e+21}, "seebeck_coefficient_at_that_power_factor_microvolt_per_K": {"300 K": 175, "600 K": 224, "900 K": 268}, "gap_of_these_bands_eV": 2.44}, "structure": {"cell": {"a": 5.1, "c": 9.973}, "sites": [["Ca", "2b", 0, 0, 0], ["Nb", "2c", "1/3", "2/3", 0.25], ["V", "2d", "2/3", "1/3", 0.25], ["O", "12i", 0.0154, 0.3804, 0.644]], "relaxed_in": "r²SCAN", "starting_structure": "a calculated one from the Alexandria database"}, "ground_state": {"method": "r²SCAN", "program": "dft", "energy_above_hull_meV_per_atom": 85, "magnetic_order": "none"}, "notes_on_the_results": {"notes": ["The bands have a gap of 2.44 eV, against a gap of 2.45 eV without spin–orbit coupling.", "Within 0.3 eV of their top, the valence bands have maxima at a point near k = (0.37, 0, 0) (6 valleys), at Γ (one valley, 0.04 eV lower), at Γ (one valley, 0.08 eV lower), at L (3 valleys, 0.10 eV lower) and further off at other points. Here k is in the reciprocal axes of the conventional cell. Valleys with a barrier of under 15 meV between them count as one. Where two bands cross, the interpolation can make the crossing look like a valley.", "The sums count the calculated bands' states within 1.2 eV of the band edges, with BoltzTraP2's limit on the Fermi function's argument (fd._FD_XMAX) set to 60. For the second set, our script finds the mean squared velocity at each energy in bins of 0.005 meV, on up to eight randomly shifted k-meshes.", "BoltzTraP2 interpolated the bands from 225 k-points that symmetry leaves distinct, and misses further points near the edges by about 3 meV. The crystal's lattice planes lie up to 10.0 Å apart, so each k-point near a band edge was put on a line of 16 across the zone, at right angles to those planes. As a check, the sums were repeated with lines of half as many, and with a Fourier series that is smoother from one line to the next, each time with other random shifts. That changes the given tables of Seebeck coefficients and conductivities by 3% or less, with a coefficient's size taken as at least 86 μV/K and at most 500.", "The highest power factor is sought among the dopings of 10¹⁷ to 10²¹ per cm³ that give the coefficient the carriers' own sign, and leave the Fermi level within 0.5 eV of the gap. At 600 and 900 K it is still rising at one of those limits."]}, "run_times": {"this_property": ["r²SCAN+SOC single point with band energies, 2 runs (18 atoms, 48 k-points): 21 s (bands at 35 k-points) and 29 s (bands at 64 k-points) on 16 vCPUs (Intel Xeon).", "r²SCAN+SOC single point with band energies (18 atoms, 48 k-points, bands at 168 k-points): 45 s on 16 vCPUs (Intel Xeon).", "BoltzTraP2, band interpolation and Boltzmann transport, 3 runs (18 atoms, 19 bands): from 20 s to 31 s (both of those: 225 irreducible k-points) on 4 vCPUs (AMD EPYC), summing to 75 s.", "BoltzTraP2, band interpolation and search for valleys (18 atoms, 19 bands, 63 irreducible k-points): 2 s on 4 vCPUs (AMD EPYC).", "Together these used 30 vCPU-minutes."]}}